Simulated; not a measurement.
{"step": "Mo((CH3)3CN)2(N(CH3)2)2* → Mo((CH3)3CN)(N(CH3)2)2* + (CH3)3CN*", "covered_by": "NH*, 8 in the cell, or 4.6 a nm²", "face": "Mo(110)", "about": "Part of a network of reactions for the thermal atomic layer deposition of Mo on itself. The slab was cut from the crystal at rev-vdW-DF2's lattice (a = 3.149 Å), and is 6.7 Å thick, with its lowest 50% of atoms held. In rev-vdW-DF2's tests of this slab with Cl, CO and an adatom, a finer k-mesh than the energies' moved an energy of adsorption by up to 0.03 eV (1.5%), a wider cell (where the site was the same) by 0.02 eV (0.8%), and more held layers by 0.02 eV (0.9%), where the percentages are of those energies' mean size. ", "method": "Plane-wave PAW DFT in our DFT code. rev-vdW-DF2 made the structures and vibrations, from starts that learned potentials proposed, and r²SCAN+rVV10, optB88-vdW and RPBE are single points on those structures. optB88-vdW is close kin to rev-vdW-DF2, so their agreement shows little. RPBE has no dispersion, so it binds large fragments too weakly, to the slab and to each other. A star marks what is adsorbed. Energies are electronic, with no zero-point energy unless they say so. PET-MAD ran with D3 dispersion. The slab is Mo100, with its lowest 50 atoms held, in a cell of 1.75 nm² by 25 Å, with a dipole correction. Its k-mesh is 2×2 shifted for structures and 3×3 for energies, which are extrapolated from a Gaussian smearing of 0.2 eV. Each energy had a search for lower electronic states. rev-vdW-DF2's also tested for a magnet, and the other methods have spin only where it found one. In a bond or a structure the slab's atoms are marked (s) and the layer's (l), and z is from the slab's highest atom under the layer alone. Atoms count as bonded within 1.22 times the sum of their covalent radii plus 0.1 Å, and hollows of different stacking aren't told apart. Wavenumbers are with the slab held still, so by the reduced mass the stretch of a bond to one of its atoms is too low, by up to about half where that atom is much the lighter. The layer is held still too, so the stretch of a heavy atom's bond to one of its light atoms can be several times too low. The layer's copies are spectators, and whatever the equation names is added to them. Every structure has that same count, which stay whole on the slab but are arranged anew, and its energy is taken against the layer alone, as its own search arranged it, which needn't be the lowest way. What is added can squeeze the spectators into the rest of a small cell, which can cost more than on a wide face at this coverage. Only a metal atom that is added, bare or in a complex, may bond to spectators, and not if one of its ligands is their like. Any other bond to one counts as another species, and so as another step. Whether such a layer would form, or last at a process's temperature, isn't tested here. Each reactant and product is at its lowest found, in a cell of its own with the whole layer. But Mo((CH3)3CN)2(N(CH3)2)2* was sought by landing the free molecule, so a lower form may lie behind a barrier. A path may pass through such a form, and the values still count from the given one.", "the_layer_alone_in_rev-vdW-DF2": {"copies_by_their_bonds": {"N to 3 Mo": 6, "N to 4 Mo": 2}}, "search": "The learned potential PET-MAD began 18 scans and 40 guesses with the bonds half made, tried tops in 80 further arrangements of the spectators, and refined the lowest. DFT tried 3 of its lowest paths, and a lower one may exist. Moves between sites, of the spectators too, are taken to be faster than the step.", "known_errors": ["Against 15 barriers of small molecules on Ru, Rh, Ir and NiAl, derived from measurements (three are those of functionals that match molecular beams, one of them RPBE), the mean absolute error was 0.41 eV (46% of the mean size) in rev-vdW-DF2, 0.50 (55%) in r²SCAN+rVV10, 0.35 (39%) in optB88-vdW and 0.16 (18%) in RPBE. On average rev-vdW-DF2 put the 7 from the gas 0.56 eV (77%) too low, the 5 splittings on the surface 0.29 eV (31%) too low and the 3 recombinations 0.28 eV (22%) too high. In rev-vdW-DF2, 29 differences between them of over 0.2 eV (0.87 on average) were 58% off, and 86% had the right sign. So rev-vdW-DF2 missed our pass mark (0.2 eV and 25%, with differences under 50% off and 85% right in sign). RPBE met it. Trends between faces are barely tested. No measured case had a halogen, a precursor or a large ligand, or was on Mo or a silicide.", "In all 26 whole reactions that were checked against tabulated enthalpies (of metal halides, carbonyls and RuO₄), all four methods put the way from the gaseous precursor to the film too far uphill, by a mean 1.6 to 1.9 eV a molecule (47% to 57% of the mean size). Their spread doesn't show this error, and how it's shared among the steps is unknown.", "That check is of clean faces. Among spectators only two values were checked, water's binding among O on Ru and CO's barrier to burning among O on Rh (with 0.44 of a layer, against the measured 0.5), and the mean absolute error was 0.18 eV (20% of the mean size) in rev-vdW-DF2, 0.33 (37%) in r²SCAN+rVV10, 0.18 (21%) in optB88-vdW and 0.27 (30%) in RPBE. These are too few for a pass.", "A lower arrangement may exist. A fragment that is no step's reactant has seldom had such a start.", "Of 161 random states and tops on covered faces, a search twice as long from another seed found one lower by over 0.1 eV for 29 (18%), by 1.12 eV at most, and only a higher one for 25. It found one for 1 of the 2 that had none.", "In 14 random cases with no spin in the narrower cells, VASP's r²SCAN+rVV10 gave the saddles' heights over their two ends within 0.008 eV of this program's on average (1.0% of their mean size), and 0.04 eV at worst."], "outcome": "The top is a saddle that was converged on DFT's forces, with a negative curvature along its mode. DFT relaxations from its two sides gave the structures before and after it. Those could stop at 0.05 eV/Å, so either may be a shelf and no true minimum.", "top_above_the_reactants_eV": {"covered": {"rev-vdW-DF2": 0.64, "r²SCAN+rVV10": 0.63, "optB88-vdW": 0.59, "RPBE": 0.46, "range": "0.18 eV, 31% of their mean size (0.05 eV without RPBE)"}, "clean": {"rev-vdW-DF2": 0.46, "r²SCAN+rVV10": 0.46, "optB88-vdW": 0.44, "RPBE": 0.21}}, "top_above_the_free_molecule_eV": {"covered": {"rev-vdW-DF2": -2.87, "r²SCAN+rVV10": -3.35, "optB88-vdW": -2.99, "RPBE": 1.47, "range": "4.82 eV, 181% of their mean size (0.48 eV without RPBE)", "signs": "differ, but only by RPBE's"}, "clean": {"rev-vdW-DF2": -4.22, "r²SCAN+rVV10": -4.81, "optB88-vdW": -4.24, "RPBE": -0.22}}, "rise_of_the_top_from_the_clean_face_eV": {"rev-vdW-DF2": 1.35, "r²SCAN+rVV10": 1.47, "optB88-vdW": 1.25, "RPBE": 1.69, "range": "0.44 eV, 31% of their mean size (0.22 eV without RPBE)", "signs": "agree"}, "entrance": "PET-MAD pressed the molecule through the layer onto the slab and lifted it off in several ways, and DFT relaxed only the highest point of the lowest one or two, with the height of its centre held and springs that keep its bonds from stretching far, which can raise it. A point whose layer then moved by over 0.8 Å is passed over, so the easiest way in may be lower. It lay 3.7 Å from the slab, and at -0.34 eV against the free molecule in rev-vdW-DF2. So no clear barrier over the gas was seen, but the potential may hide one further in. The layer moved by up to 0.3 Å in that relaxation, so a point further in may lie higher.", "rates": {"about": "By transition-state theory, at kT/h over the highest in free energy of the top and the two sides, with no tunnelling, diffusion or count of equivalent paths. Where two fragments meet, a constant is per site, and is to be multiplied by both coverages. The adsorbate's atoms vibrate harmonically on a rigid slab, with imaginary modes and those under 50 cm⁻¹ raised to that, which understates the entropy of what is loosely bound. They leave out the layer's own vibrations and the entropy of its arrangements. The products apart have no energy here, so no rise to them is counted.", "°C": [200, 300, 400], "forward": {"rev-vdW-DF2_zero_point_change_to_the_top_eV": -0.01, "rev-vdW-DF2_prefactor_over_the_top_at_300_°C_per_s": "2.6e+13", "log10_rate_constant_per_s": {"rev-vdW-DF2": [6.7, 7.9, 8.8], "r²SCAN+rVV10": [6.8, 8.0, 8.8], "optB88-vdW": [7.2, 8.4, 9.2], "RPBE": [8.5, 9.4, 10.1], "range": [1.8, 1.5, 1.3], "range_without_RPBE": [0.5, 0.5, 0.4]}}, "from_the_gas": {"about": "Of an ideal gas that is trapped at every collision, and then either leaves or takes this step, on 15 sites a nm². It assumes a free way to where the path begins, which may be a ready hole in the layer, so the real chance may be orders of magnitude lower.", "collisions_per_site_and_s_at_10_Pa": [4500.0, 4100.0, 3700.0], "log10_chance_per_collision_if_the_way_in_is_free": {"rev-vdW-DF2": [0.0, 0.0, 0.0], "r²SCAN+rVV10": [0.0, 0.0, 0.0], "optB88-vdW": [0.0, 0.0, 0.0], "RPBE": [-26.9, -24.1, -22.1], "range": [26.9, 24.1, 22.1], "range_without_RPBE": [0.0, 0.0, 0.0]}}}, "in_rev-vdW-DF2": {"apart": {"Mo((CH3)3CN)2(N(CH3)2)2*": "Mo to 4 Mo; N to 1 Mo (×4)"}, "along_the_path": {"before": {"eV_against_the_top_on_the_structures_mesh": -0.59, "parting_Mo1–N29_Å": 2.09, "bonded": "Mo to 4 Mo; N to 1 Mo (×4)"}, "top": {"eV_against_the_top_on_the_structures_mesh": 0.0, "parting_Mo1–N29_Å": 3.59, "bonded": "Mo to 4 Mo; N to 1 Mo (×4)"}, "after": {"eV_against_the_top_on_the_structures_mesh": -1.05, "parting_Mo1–N29_Å": 5.61, "bonded": "Mo to 4 Mo; N to 1 Mo (×3); N to 3 Mo"}}, "at_the_top": {"bonds_to_the_slab_Å": {"Mo1–Mo(s)": [2.63, 2.65, 2.67, 3.31], "N15–Mo(s)": [2.07], "N29–Mo(s)": [1.86], "N34–Mo(s)": [2.25], "N43–Mo(s)": [2.25]}, "own_bonds_Å": {"C2–C6": 1.54, "C6–C7": 1.54, "C6–C11": 1.54, "Mo1–N15": 1.91, "C6–N15": 1.49, "C16–C20": 1.54, "C20–C21": 1.54, "C20–C25": 1.55, "C20–N29": 1.47, "Mo1–N34": 2.14, "C30–N34": 1.47, "N34–C35": 1.47, "Mo1–N43": 2.15, "C39–N43": 1.46, "N43–C44": 1.47}, "bader_charge_e": -1.72, "bader_charges_e": {"Mo1": 1.03, "C2": 0.01, "C6": 0.35, "C7": -0.0, "C11": 0.01, "N15": -1.08, "C16": 0.01, "C20": 0.37, "C21": -0.01, "C25": 0.02, "N29": -1.13, "C30": 0.29, "N34": -1.1, "C35": 0.29, "C39": 0.28, "N43": -1.11, "C44": 0.28}, "work_function_eV": {"the_layer_alone": 3.69, "with_it": 2.93}, "wavenumbers_cm-1": "105i 61 65 76 88 94 100 102 111 119 136 140 165 178 185 194 195 199 205 212 234 238 243 248 265 267 276 286 291 296 320 322 342 349 361 364 375 380 411 417 443 454 468 485 502 510 515 520 625 775 776 882 885 887 895 917 919 922 928 937 986 999 1001 1004 1007 1008 1010 1054 1060 1102 1107 1114 1117 1141 1149 1169 1173 1180 1186 1192 1203 1324 1329 1330 1333 1353 1355 1359 1361 1378 1384 1400 1403 1405 1408 1413 1416 1422 1423 1427 1428 1433 1433 1434 1437 1438 1447 1452 1459 1462 1466 2782 2822 2826 2832 2845 2849 2862 2870 2878 2884 2917 2920 2921 2924 2930 2948 2956 2967 2983 2984 2989 2993 3008 3014 3030 3037 3046 3052 3052 3071", "to_the_nearest_spectators_Å": ["H17–H(l) 1.97", "H13–H(l) 2.10", "H4–H(l) 2.10"], "structure_Å": "Mo1 0.00 0.00 2.11; C2 -2.20 3.11 3.64; H3 -2.68 3.41 4.58; H4 -2.81 3.50 2.81; H5 -1.20 3.57 3.60; C6 -2.16 1.58 3.55; C7 -1.34 1.01 4.72; H8 -1.33 -0.10 4.70; H9 -1.77 1.31 5.69; H10 -0.30 1.36 4.69; C11 -3.62 1.13 3.67; H12 -3.73 0.04 3.67; H13 -4.20 1.55 2.83; H14 -4.04 1.51 4.61; N15 -1.54 1.12 2.28; C16 4.79 -2.41 3.26; H17 4.96 -1.33 3.37; H18 5.38 -2.78 2.41; H19 5.16 -2.90 4.18; C20 3.29 -2.72 3.07; C21 3.13 -4.26 3.15; H22 2.08 -4.57 3.01; H23 3.48 -4.62 4.13; H24 3.74 -4.74 2.36; C25 2.54 -2.07 4.25; H26 2.84 -2.57 5.19; H27 1.45 -2.16 4.15; H28 2.80 -1.01 4.35; N29 2.80 -2.21 1.78; C30 1.13 2.86 2.69; H31 0.92 2.91 3.78; H32 0.20 3.19 2.17; H33 1.94 3.58 2.47; N34 1.50 1.51 2.27; C35 2.74 1.19 2.98; H36 2.59 1.24 4.08; H37 3.53 1.93 2.71; H38 3.09 0.19 2.70; C39 -0.33 -3.14 2.74; H40 0.72 -3.19 2.42; H41 -0.86 -4.04 2.36; H42 -0.38 -3.18 3.85; N43 -0.95 -1.93 2.21; C44 -2.34 -1.94 2.67; H45 -2.40 -1.82 3.78; H46 -2.91 -1.11 2.21; H47 -2.83 -2.90 2.42; Mo(s) -1.45 1.10 0.21; Mo(s) -0.59 -1.52 0.02; Mo(s) 1.30 1.11 0.06; Mo(s) 2.18 -1.53 0.16; H(l) 5.32 0.21 2.19; H(l) -5.33 -0.09 2.17; H(l) -1.75 5.19 2.18"}}, "notes": ["In RPBE the reactant lies above the free molecule at this structure, so barriers and rates from that state mean little there."], "run_times": ["a search for a fragment's layers with the learned potential PET-MAD (158 atoms): 1,638 s on 16 vCPUs (AMD EPYC).", "anneals by molecular dynamics, and relaxations with a learned potential, and not DFT (116 atoms): 90 s on one shared H100.", "relaxations with a learned potential, and not DFT (116 atoms): 1 s on one shared H100.", "rev-vdW-DF2 relaxation of a slab in our DFT code, 4 runs (116 atoms): 128 to 155 s each on 16 vCPUs (AMD EPYC).", "rev-vdW-DF2 single point on a slab in our DFT code, with a search for lower electronic states, 3 runs (116 atoms): 83 to 622 s each on 16 vCPUs (AMD EPYC).", "a search for a fragment's poses with the learned potential PET-MAD (147 atoms): 1,526 s on 16 vCPUs (AMD EPYC).", "a search for a step's saddles with the learned potential PET-MAD, 3 runs (147 to 163 atoms): 925 to 3,968 s each on 16 vCPUs (AMD EPYC).", "a search for a fragment's poses among spectators with the learned potential PET-MAD (163 atoms): 1,657 s on 16 vCPUs (AMD EPYC).", "rev-vdW-DF2 search for a saddle and its ends in our DFT code, with the learned potential PET-MAD choosing the steps (163 atoms): 2,352 s on 16 vCPUs (AMD EPYC).", "r²SCAN+rVV10 single point on a slab in our DFT code, with a search for lower electronic states, 2 runs (116 to 163 atoms): 386 to 480 s each on 16 vCPUs (AMD EPYC).", "optB88-vdW single point on a slab in our DFT code, with a search for lower electronic states, 2 runs (116 to 163 atoms): 137 to 203 s each on 16 vCPUs (AMD EPYC, Intel Xeon).", "RPBE single point on a slab in our DFT code, with a search for lower electronic states, 2 runs (116 to 163 atoms): 105 to 152 s each on 16 vCPUs (AMD EPYC, Intel Xeon).", "a run of our DFT code that needed more memory (163 atoms): 273 s on 16 vCPUs (AMD EPYC).", "rev-vdW-DF2 single point on a slab in our DFT code, with a search for lower electronic states (163 atoms): 729 s on 32 vCPUs (Intel Xeon).", "rev-vdW-DF2 force constants of an adsorbate by finite differences in our DFT code, 8 runs (163 atoms): 1,434 to 4,291 s each on 16 vCPUs (AMD EPYC, Intel Xeon)."]}